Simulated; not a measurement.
{"formula": "CuMgInTe3", "space_group": "Cm", "property": "point defect", "of": {"defect": "Zn on Cu's site"}, "method": {"name": "HSE06 supercell at one k-point, with the atoms held where r²SCAN+rVV10 left them after a search in PBEsol, and corrected for its size", "program": "VASP 6.6.1, with our DFT code for the band gap and the permittivities, and pydefect 0.10.1 for the correction"}, "notes": ["Charges from +1 to −3 were calculated, in a supercell of 48 atoms whose images lie 10.9 Å apart. There, at one mean-value k-point, away from Γ, VASP relaxed 21 defect structures with PBEsol, and then, with r²SCAN+rVV10, the best at each charge that the defect held. A relaxation stops, often at its first step in the second functional, once it is predicted to gain under 4 meV more in the first or 8 meV in the second, and that gain is counted. One that runs out of steps may have up to 50 meV left. The size correction (after Kumagai and Oba) uses a static permittivity of 10.5 to 11.0 by axis.", "Only the nearest neighbours are listed, so longer bonds may be left out.", "A shallow level's depth isn't the hybrid's own, since the model takes its mass and permittivity from the study in r²SCAN.", "The remaining notes are on the crystal's structure and ground state.", "r²SCAN+rVV10 puts Cu's and Ag's filled d levels too high, so such a compound's gap is typically 0.6 to 1.1 eV too narrow, and can close.", "With spin–orbit coupling a gap in r²SCAN+rVV10 is usually too narrow, so it needn't be nearer the real one than the gap without."], "caution": "Some of these results are doubtful; see the notes after them.", "structure": {"cell": {"a": 14.748, "b": 4.443, "c": 6.277, "beta": 115.18}, "sites": [["Cu", "2a", 0, 0, 0], ["Mg", "2a", 0.3384, 0, 0.3245], ["In", "2a", 0.6631, 0, 0.6373], ["Te", "2a", 0.1572, 0, 0.9131], ["Te", "2a", 0.4985, 0, 0.2042], ["Te", "2a", 0.8448, 0, 0.5957]], "relaxed_in": "r²SCAN+rVV10", "starting_structure": "a calculated one, made by putting other elements into a structure from the Materials Project or the Crystallography Open Database and relaxing it with the learned potential PET-OMat"}, "values": {"host_band_gap_eV": 1.42, "stable_charges": [1, 0], "transition_levels": [{"charges": "+1/0", "above_valence_band_eV": 1.4, "below_conduction_band_eV": 0.02, "kind": "shallow donor"}]}, "ground_state": {"method": "r²SCAN+rVV10", "program": "our DFT code", "energy_above_hull_meV_per_atom": 27, "magnetic_order": "none"}, "notes_on_the_results": {"notes": ["VASP then ran HSE06 on four of the defect's structures and on the perfect cell, with the atoms held. Those are the states that were stable in r²SCAN or might become so, and the hybrid hasn't tested any other charge. The valence-band top is the perfect cell's highest level, moved by r²SCAN's step from its k-point to the true top, and the gap of 1.4 eV is HSE06's by our DFT code. These values leave out spin–orbit coupling, which narrows the ground state's gap by 0.12 eV.", "As the Fermi level rises through the gap, the defect's charge goes from +1 to 0. (+1/0) is shallow: no deeper state of its electron was found, and a hydrogen-like model with a calculated band mass of 0.14 free-electron masses binds it by roughly 0.017 eV. No negative state was found to be stable in the gap (though the crossing (+1/−1) lies only 0.18 eV inside the conduction band).", "Counting from the valence-band top, the study from r²SCAN+rVV10's energies, in the same gap, has (+1/0) shallow, about 0.017 eV from the conduction-band bottom by a hydrogen-like model.", "At a charge of +1, it has 4 Te at 2.65 to 2.70 Å, where Cu had 4 Te at 2.57 to 2.60 Å.", "At a charge of −3 at least one starting structure didn't settle, or rearranged the whole cell, and is left out."], "on_the_method": {"known_error": "Twenty donors' levels were 0.13 eV from measured ones on average, but the eight deeper than 0.1 eV were 0.3 off and the worst 1.2."}}, "run_times": {"this_property": ["Our DFT code, r²SCAN single point, 2 runs (6 atoms): 12 s (48 k-points) and 22 s (192 k-points) on 4 vCPUs (AMD EPYC).", "Our DFT code, r²SCAN single point with band energies, 2 runs (6 atoms, 135 k-points): 18 s (bands at 22 k-points) and 35 s (bands at 164 k-points) on 4 vCPUs (AMD EPYC).", "Our DFT code, HSE06 single point with band energies (6 atoms, 72 k-points, bands at 3 k-points): 80 s on 16 vCPUs (AMD EPYC).", "Our DFT code, r²SCAN single point with band energies (6 atoms, 135 k-points, bands at 4 k-points): 12 s on 4 vCPUs (Intel Xeon 6975P-C).", "Our DFT code, r²SCAN DFPT Γ-point phonons, permittivity and Born charges with their ground state (6 atoms, 135 k-points, further k-points of its own for the field's response): 4.6 min on 4 vCPUs (Intel Xeon 6975P-C).", "pydefect, finite-size charge corrections, 32 runs: 1 to 5 s each on 4 vCPUs (AMD EPYC), summing to 91 s.", "Its runs, timed or not, include those on the perfect crystal, and the semilocal search for the defect's structures."]}}